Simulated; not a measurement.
{"formula": "Li2Ti2CoRhSi2", "space_group": "P-4m2", "property": "effective masses", "method": {"name": "r²SCAN without spin–orbit coupling or phonons, as the bare bands' conductivity masses, averaged over each edge's carriers at 300 K", "program": "The DFT code and BoltzTraP2 26.3.1", "known_error": "We have no test on the edges of a gap that may lie between d levels, whose masses depend strongly on the functional."}, "notes": ["A carrier's mass is the harmonic mean over directions.", "The distance to the next band is the least at one k-point, among the states within 0.1 eV of the edge.", "The remaining notes are on the crystal's structure and ground state.", "r²SCAN puts the magnetic metals Cr, Fe and Co too low in energy beside many of their compounds, so one that has been made can seem unstable, most of all where that element is among its competing phases.", "In an intermetallic compound, boride, carbide or silicide of a transition metal, the gap in r²SCAN can be too wide as well as too narrow."], "values": {"electron_mass_mₑ": 2.7, "electron_masses_by_direction_mₑ": {"in the ab plane": 3.2, "along c": 2.0}, "electron_density_of_states_mass_mₑ": 5.6, "effective_density_of_conduction_states_at_300_K_per_cm3": 3.3e+20, "conduction_bottom_at": "M", "distance_to_the_next_conduction_band_eV": 0.0, "hole_mass_mₑ": 1.8, "hole_masses_by_direction_mₑ": {"in the ab plane": 1.4, "along c": 5.5}, "hole_density_of_states_mass_mₑ": 3.3, "effective_density_of_valence_states_at_300_K_per_cm3": 1.5e+20, "valence_top_at": "R", "distance_to_the_next_valence_band_eV": 0.09}, "structure": {"cell": {"a": 4.106, "c": 5.857}, "sites": [["Li", "1a", 0, 0, 0], ["Li", "1c", 0.5, 0.5, 0.5], ["Ti", "2g", 0, 0.5, 0.2375], ["Co", "1b", 0.5, 0.5, 0], ["Rh", "1d", 0, 0, 0.5], ["Si", "2g", 0, 0.5, 0.7578]], "relaxed_in": "r²SCAN", "starting_structure": "a calculated one from the Open Quantum Materials Database"}, "ground_state": {"method": "r²SCAN", "program": "dft", "energy_above_hull_meV_per_atom": 7, "magnetic_order": "none"}, "notes_on_the_results": {"notes": ["Three bands meet at the conduction bottom, to within 5 meV."]}, "run_times": {"this_property": ["r²SCAN single point with band energies, 5 runs (8 atoms, 96 k-points): from 8 s (bands at 60 k-points) to 23 s (bands at 280 k-points) on 4 vCPUs (Intel Xeon), summing to 69 s.", "r²SCAN single point with band energies, 2 runs (8 atoms, 96 k-points, bands at 320 k-points): 8 to 11 s each on 16 vCPUs (Intel Xeon).", "BoltzTraP2, band interpolation and Boltzmann transport (8 atoms, 8 bands, 572 irreducible k-points): 28 s on 4 vCPUs (Intel Xeon).", "Together these used 12 vCPU-minutes."]}}